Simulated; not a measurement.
{"title": "C₃H₈(g) → CH(CH₃)₂* + H*, at two bonded surface atoms (bare Ga and bare N) on GaN(11-20)", "sort": "dissociative adsorption", "process": "epitaxy on GaN from the vapour, or its doping, pretreatment or contamination", "equation": "C₃H₈(g) → CH(CH₃)₂* + H*", "surface": "GaN(11-20): the unreconstructed a-plane. It is clean. The site is two bonded surface atoms (Ga and N), which are bare. In the equation, * marks a group on the surface.", "molecules": ["propane"], "series": [{"series": "dissociative adsorption, as the reaction changes (crystal: GaN; face: (11-20); cover of the other sites: none; at two bonded surface atoms (bare Ga and bare N))", "what_changes": "the reaction", "here": "C₃H₈(g) → CH(CH₃)₂* + H*"}, {"series": "dissociative adsorption, as the face changes (reaction: C₃H₈(g) → CH(CH₃)₂* + H*; crystal: GaN; cover of the other sites: none)", "what_changes": "the face", "here": "(11-20), at two bonded surface atoms (bare Ga and bare N)"}, {"series": "dissociative adsorption, as the crystal changes (reaction: C₃H₈(g) → CH(CH₃)₂* + H*; face: (11-20); cover of the other sites: none; site: two bonded surface atoms)", "what_changes": "the crystal", "here": "GaN, at two bonded surface atoms (bare Ga and bare N)"}], "method": {"slab": "The slab has 5 atomic layers, and was built at the bulk's r²SCAN+rVV10 lattice constants. Its lowest layer is held, as is the underside's ending of H. The top's reconstruction and cover were chosen, and weren't tested against others. For this record DFT relaxed all but the 32 held atoms of the slab's 96 (Ga₄₀N₄₀H₁₆), in a periodic cell of 11.01 by 10.35 Å at 90° (1.14 nm²) that is 25 Å high. Any DFT that went into making the slab beforehand, as for its lattice constants, was done in our DFT code, another plane-wave PAW code.", "dft": "Plane-wave PAW DFT in VASP 6.6.1, with a cutoff of 500 eV, a 2×2 mesh of k-points shifted from Γ by 0.5 and 0.5 of a step, Gaussian smearing of 0.02 eV and a dipole correction. Each gas is one molecule in a box, at the same cutoff. The PAW datasets are VASP's C_GW_new, Ga_d, H_GW and N_GW_new, whose projectors are applied in real space on slabs. Structures were converged on r²SCAN+rVV10's own forces, to 0.03 eV/Å unless a doubt says otherwise, by our optimiser, in which a learned potential only chooses the next point. Each energy is then a single point from a fresh start, with its total moment held at a whole number. Where a closed shell on a slab had orbitals that polarise easily, or a narrow gap, a start with opposed moments was tried too, and a triplet if that won, if the gap was narrow or, in r²SCAN+rVV10, if one atom had filled and empty levels close together. A molecule with a small gap was tried at other total moments. Other methods began from r²SCAN+rVV10's moments, and on a slab kept an open shell's total. The lowest state is given, and that search can miss a lower one. The values in HSE06-D3(BJ), rev-vdW-DF2 and RPBE are such single points on r²SCAN+rVV10's structures, and not those methods' own minima or saddles. RPBE has no dispersion term, so can put a state that dispersion binds, as it does a large adsorbed molecule, far too high. Short launches in RPBE start each run, seed its spins, and print the charges of r²SCAN+rVV10's orbitals, which they then hold still. Their energies and forces, of which VASP can warn, aren't used.", "search": "Paths were searched with the potential PET-MAD (PET-MAD-S 1.6, learned from r²SCAN without spin), with D3(BJ) added. From 2 choices of reacting atoms it relaxed 102 poses with the bonds half made, tried to climb from 16 of them to saddles, and drove the bonds from 10 other starts, and found 18 paths, repeats included. The choices were of these sorts: CH(CH₃)₂ goes to the Ga atom and H to the N atom; CH(CH₃)₂ goes to the N atom and H to the Ga atom. 3 of the lowest paths were then tried in DFT. The record gives one that runs downhill from the gas if there is one, and otherwise the lowest, preferring those without side reactions. Each saddle has a negative curvature in DFT, and was followed down on both sides. A lower path, or another reaction altogether, may exist. Any barrier between the gas and the path's start wasn't searched for in DFT.", "zero_point_terms": "They are harmonic, from the vibrations of 17 atoms at and around the reacting bonds, with all the others held. Each is for r²SCAN+rVV10's own states, and needn't suit a method whose value is between others. DFT's are from central differences of 0.03 Å, which soften the turning of an X–H, so that a free H₂'s or HF's reads up to about 200i cm⁻¹. "}, "known_errors": ["This sort of step missed our check against measurements. Against 3 measured activation energies of hydrides' and HCl's sticking on Si(001) and Ge(001), with zero-point terms added and the lowest of our mechanisms for each, r²SCAN+rVV10 was off by 0.33 eV on average (98% of their mean size), and too low in each. On the same structures the error was 0.26 eV (77%) in HSE06-D3(BJ), 0.21 eV (62%) in rev-vdW-DF2, 0.19 eV (57%) in RPBE. An apparent activation energy of sticking is only a rough measure of the saddle's energy from the gas. These checks, and any counts of repeated searches, are from calculations in our DFT code, another code. On our DFT code's structures for 81 cases, VASP's barriers and energies differed from that code's by a mean 0.016 eV in r²SCAN+rVV10 (1.4% of their mean size), by 0.009 eV or less in HSE06-D3(BJ) and RPBE (under 1%), and by 0.031 eV in rev-vdW-DF2 (3%). In the 38 quickest of 64 cases that were repeated whole, r²SCAN+rVV10's values differed by a median 0.013 eV (1%). But three of those searches ended with another path or site, and had values up to fourfold, or 1.5 eV, apart.", "In 94 random steps of this kind, a second search with two to four times the tries found a path more than 0.1 eV lower, or one with no barrier, in 6, where barriers averaged 1.0 eV. Six slower ones hadn't ended, and neither search can find a mechanism that wasn't among its routes.", "In our DFT code, a finer k-mesh moved barriers and reaction energies by under 0.01 eV on average (under 1%), and by 0.17 eV at most.", "Energies are electronic ones, extrapolated to no smearing, with no zero-point, thermal or entropy terms and no spin–orbit coupling. They hold for this slab and coverage, and the slab's size wasn't varied for this case."], "doubts": ["Some of these results are doubtful; see the notes after them."], "reacting_bonds": {"site_and_mechanism": "CH(CH₃)₂ goes to the Ga atom and H to the N atom", "bonds_to_form": ["C97–Ga10", "H106–N7"], "bonds_to_break": ["C97–H106"]}, "outcome": "One saddle was found on the path.", "values": [{"quantity": "barrier", "definition": "The energy of the saddle less that of the path's start.", "eV": {"r²SCAN+rVV10": 1.63, "HSE06-D3(BJ)": 1.67, "rev-vdW-DF2": 1.62, "RPBE": 1.7}, "agreement": "The slab's 3 methods with dispersion span 0.05 eV, or 3% of r²SCAN+rVV10's value.", "zero_point_term_to_add_eV": {"r²SCAN+rVV10": -0.13}}, {"quantity": "saddle's energy from the gas", "definition": "The energy of the saddle less that of the reactants apart. It's negative where the saddle lies below the gas's level.", "eV": {"r²SCAN+rVV10": 1.12, "HSE06-D3(BJ)": 1.11, "rev-vdW-DF2": 1.21, "RPBE": 1.96}, "agreement": "The slab's 3 methods with dispersion agree on the sign, and span 0.10 eV, or 9% of r²SCAN+rVV10's value. RPBE, without dispersion, has the same sign as r²SCAN+rVV10.", "zero_point_term_to_add_eV": {"r²SCAN+rVV10": -0.11}}, {"quantity": "reverse barrier", "definition": "The energy of the saddle less that of the path's end.", "eV": {"r²SCAN+rVV10": 2.01, "HSE06-D3(BJ)": 2.06, "rev-vdW-DF2": 1.96, "RPBE": 1.92}, "agreement": "The slab's 3 methods with dispersion span 0.10 eV, or 5% of r²SCAN+rVV10's value.", "zero_point_term_to_add_eV": {"r²SCAN+rVV10": -0.12}}, {"quantity": "largest rise", "definition": "Each method's own largest rise from one state to a later one, between the reactants and the products, among the states that it calculated. In r²SCAN+rVV10 it's from the path's start to the saddle.", "eV": {"r²SCAN+rVV10": 1.63, "HSE06-D3(BJ)": 1.67, "rev-vdW-DF2": 1.62, "RPBE": 1.96}, "agreement": "The slab's 3 methods with dispersion span 0.05 eV, or 3% of r²SCAN+rVV10's value.", "zero_point_term_to_add_eV": {"r²SCAN+rVV10": -0.13}}, {"quantity": "adsorption energy", "definition": "The energy of the path's start less that of the reactants apart. It's negative where the gas binds, before it reacts. Only places near the reacting sites were searched.", "eV": {"r²SCAN+rVV10": -0.52, "HSE06-D3(BJ)": -0.56, "rev-vdW-DF2": -0.41, "RPBE": 0.26}, "agreement": "The slab's 3 methods with dispersion agree on the sign, and span 0.15 eV, or 29% of r²SCAN+rVV10's value. RPBE, without dispersion, has the opposite sign to r²SCAN+rVV10.", "zero_point_term_to_add_eV": {"r²SCAN+rVV10": 0.02}}, {"quantity": "reaction energy", "definition": "The energy of the path's end less that of the reactants apart. It's negative where the step releases energy. The product is the minimum in which this path ends, and may not be the lowest.", "eV": {"r²SCAN+rVV10": -0.89, "HSE06-D3(BJ)": -0.95, "rev-vdW-DF2": -0.75, "RPBE": 0.04}, "agreement": "The slab's 3 methods with dispersion agree on the sign, and span 0.20 eV, or 22% of r²SCAN+rVV10's value. RPBE, without dispersion, has the opposite sign to r²SCAN+rVV10.", "zero_point_term_to_add_eV": {"r²SCAN+rVV10": 0.01}}, {"quantity": "reaction energy to the lowest product found", "definition": "The same equation's energy, to the lowest product of a separate search over sites and conformers, which a learned potential proposed and DFT relaxed. No path to that product was calculated. This case's series take this value. Its route or site, before it relaxed: CH(CH₃)₂ goes to the Ga atom and H to the N atom. In it N7 is bonded to H106, Ga5, Ga25 and Ga10; Ga10 is bonded to N12, C97, N24 and N7; C97 is bonded to H107, C98, C102 and Ga10; H106 is bonded to N7.", "eV": {"r²SCAN+rVV10": -1.0, "HSE06-D3(BJ)": -1.06, "rev-vdW-DF2": -0.85, "RPBE": -0.05}, "agreement": "The slab's 3 methods with dispersion agree on the sign, and span 0.21 eV, or 21% of r²SCAN+rVV10's value. RPBE, without dispersion, has the same sign as r²SCAN+rVV10."}], "rate_constants": {"about": "log₁₀ of rates in s⁻¹ over one saddle at one site, by harmonic transition-state theory. Each takes its method's energies, and r²SCAN+rVV10's quantum vibrations of the atoms that the zero-point terms cover, with those under 50 cm⁻¹ raised to that. The spread is that of the methods with dispersion. It isn't the whole error, since tunnelling, other paths, anharmonic motion and the other atoms' entropy are left out. None is given where a barrier is too low for the theory, or from a molecule that the method binds by under 3kT. They haven't been checked against measurements, and aren't rates of growth or etching.", "tables": [{"of": "From the gas over the saddle. It's for a free site and an ideal gas at 1 Torr, and holds while adsorbed molecules mostly desorb again. None is given where they would mostly fill the site.", "rates": [{"celsius": 700, "log10_per_second": {"r²SCAN+rVV10": -3.5, "HSE06-D3(BJ)": -3.4, "rev-vdW-DF2": -4.0, "RPBE": -7.8}, "spread_in_decades": 0.6}, {"celsius": 900, "log10_per_second": {"r²SCAN+rVV10": -2.4, "HSE06-D3(BJ)": -2.4, "rev-vdW-DF2": -2.8, "RPBE": -6.0}, "spread_in_decades": 0.4}, {"celsius": 1100, "log10_per_second": {"r²SCAN+rVV10": -1.6, "HSE06-D3(BJ)": -1.6, "rev-vdW-DF2": -2.0, "RPBE": -4.7}, "spread_in_decades": 0.4}]}, {"of": "From the path's start over the saddle. The molecule can desorb instead, so this doesn't rank gases by how readily they react.", "rates": [{"celsius": 700, "log10_per_second": {"r²SCAN+rVV10": 4.5, "HSE06-D3(BJ)": 4.3, "rev-vdW-DF2": 4.5, "RPBE": null}, "spread_in_decades": 0.2}, {"celsius": 900, "log10_per_second": {"r²SCAN+rVV10": 5.8, "HSE06-D3(BJ)": 5.7, "rev-vdW-DF2": 5.9, "RPBE": null}, "spread_in_decades": 0.2}, {"celsius": 1100, "log10_per_second": {"r²SCAN+rVV10": 6.8, "HSE06-D3(BJ)": 6.7, "rev-vdW-DF2": 6.9, "RPBE": null}, "spread_in_decades": 0.2}]}, {"of": "Backwards from the path's end over the saddle.", "rates": [{"celsius": 700, "log10_per_second": {"r²SCAN+rVV10": 3.2, "HSE06-D3(BJ)": 2.9, "rev-vdW-DF2": 3.4, "RPBE": 3.6}, "spread_in_decades": 0.5}, {"celsius": 900, "log10_per_second": {"r²SCAN+rVV10": 4.9, "HSE06-D3(BJ)": 4.7, "rev-vdW-DF2": 5.1, "RPBE": 5.3}, "spread_in_decades": 0.4}, {"celsius": 1100, "log10_per_second": {"r²SCAN+rVV10": 6.1, "HSE06-D3(BJ)": 5.9, "rev-vdW-DF2": 6.3, "RPBE": 6.4}, "spread_in_decades": 0.4}]}]}, "notes": ["HSE06-D3(BJ)'s exact exchange is on VASP's coarser grid (PRECFOCK = Fast). "], "states": {"about": "All of these are r²SCAN+rVV10's, unless a key names another method. An atom's number is its place in the cell, and a bonded neighbour is any atom within about 1.3 times the sum of the covalent radii, which at a saddle can be a mere contact. Energies count from the surface before the step, with any arriving gas far away. An imaginary wavenumber is from DFT's curvature along a direction that the optimiser's model gave, so its size is roughly a lower limit. A slab's gap and edges are those of the whole thin slab at its k-points, surface states and underside included, so they aren't the material's own. Those points omit Γ, so they can overstate even the slab's gap, and serve only to compare states. Where a molecule has no bound empty level, its LUMO is a state of its box. The dipole is the whole cell's, and is positive where its positive end is on top. Bader's charges are from VASP's smooth valence density, in basins that critic2 found, and in tests lay up to 0.23 e from those of our DFT code (about 6% of Si's, and 10% of H's). ", "in_order": [{"state": "the surface before the step", "is": "a minimum", "bonded_neighbours_Å": {"N7": "Ga5 1.84, Ga10 1.86, Ga25 1.92", "Ga10": "N12 1.84, N7 1.86, N24 1.92"}, "bader_charges_e": {"N7": -1.52, "Ga10": 1.51}, "gap_eV": {"r²SCAN+rVV10": 3.08, "HSE06-D3(BJ)": 3.94}, "band_edges_from_the_vacuum_eV": {"r²SCAN+rVV10": {"highest_filled": -6.2, "lowest_empty": -3.12}, "HSE06-D3(BJ)": {"highest_filled": -6.65, "lowest_empty": -2.7}}, "dipole_e_Å": 0.04}, {"state": "the arriving gas", "is": "a molecule of C₃H₈", "lengths_Å": {"C97–H106": 1.1}, "bonded_neighbours_Å": {"C97": "H106 1.10, H107 1.10, C98 1.52, C102 1.52", "H106": "C97 1.10"}, "bader_charges_e": {"C97": 0.07, "H106": -0.02}, "homo_lumo_gap_eV": {"r²SCAN+rVV10": 7.88, "HSE06-D3(BJ)": 8.28}}, {"state": "the path's start", "is": "a minimum", "energy_eV": -0.52, "lengths_Å": {"C97–Ga10": 2.8, "H106–N7": 3.08, "C97–H106": 1.1}, "bonded_neighbours_Å": {"N7": "Ga5 1.83, Ga10 1.86, Ga25 1.92", "Ga10": "N12 1.85, N7 1.86, N24 1.94", "C97": "H106 1.10, H107 1.11, C98 1.52, C102 1.52", "H106": "C97 1.10"}, "bader_charges_e": {"N7": -1.53, "Ga10": 1.55, "C97": 0.04, "H106": -0.01, "sum over the atoms from the gas": 0.01}, "gap_eV": {"r²SCAN+rVV10": 3.09, "HSE06-D3(BJ)": 3.96}, "dipole_e_Å": 0.23}, {"state": "the saddle", "is": "a saddle", "energy_eV": 1.12, "lengths_Å": {"C97–Ga10": 2.22, "H106–N7": 1.34, "C97–H106": 1.47}, "angles_deg": {"H106–C97–Ga10": 53, "C97–H106–N7": 163}, "imaginary_wavenumber_per_cm": 1595, "bonded_neighbours_Å": {"N7": "H106 1.34, Ga5 1.85, Ga25 1.92, Ga10 2.01", "Ga10": "H106 1.77, N12 1.86, N24 1.94, N7 2.01, C97 2.22", "C97": "H107 1.11, C98 1.53, C102 1.53, Ga10 2.22", "H106": "N7 1.34, Ga10 1.77"}, "bader_charges_e": {"N7": -1.54, "Ga10": 1.56, "C97": -0.35, "H106": 0.34, "sum over the atoms from the gas": -0.01}, "gap_eV": {"r²SCAN+rVV10": 2.68, "HSE06-D3(BJ)": 3.53}, "dipole_e_Å": 0.16}, {"state": "the path's end", "is": "a minimum", "energy_eV": -0.89, "lengths_Å": {"C97–Ga10": 1.99, "H106–N7": 1.02, "C97–H106": 3.37}, "bonded_neighbours_Å": {"N7": "H106 1.02, Ga5 1.89, Ga25 1.96, Ga10 2.08", "Ga10": "N12 1.90, N24 2.01, N7 2.08, C97 1.99", "C97": "H107 1.10, C102 1.52, C98 1.53, Ga10 1.99", "H106": "N7 1.02"}, "bader_charges_e": {"N7": -1.49, "Ga10": 1.48, "C97": -0.27, "H106": 0.42, "sum over the atoms from the gas": 0.05}, "gap_eV": {"r²SCAN+rVV10": 2.54, "HSE06-D3(BJ)": 3.39}, "dipole_e_Å": 0.12}]}, "structures": {"about": "Positions in Å of the reacting groups and the atoms that hold them, with the vacuum along +z. The slab is periodic in its plane, so two bonded atoms may be printed a cell apart. The minima and saddles are r²SCAN+rVV10's.", "the path's start": "Ga5 4.76 2.74 13.46; N7 4.57 4.55 13.67; Ga10 6.27 5.31 13.51; N12 6.44 7.14 13.67; N24 7.33 4.56 12.08; Ga25 3.66 5.20 12.12; C97 7.58 4.76 15.92; C98 8.25 6.02 16.43; H99 7.85 6.91 15.94; H100 8.10 6.12 17.51; H101 9.33 5.97 16.25; C102 8.12 3.47 16.54; H103 7.66 2.59 16.08; H104 9.20 3.42 16.39; H105 7.93 3.46 17.61; H106 6.49 4.81 16.06; H107 7.81 4.68 14.83", "the saddle": "Ga5 4.76 2.70 13.44; N7 4.56 4.53 13.68; Ga10 6.41 5.29 13.65; N12 6.45 7.15 13.63; N24 7.34 4.55 12.12; Ga25 3.64 5.21 12.14; C97 6.27 4.88 15.83; C98 5.73 6.08 16.61; H99 6.05 7.03 16.17; H100 4.63 6.06 16.63; H101 6.07 6.06 17.65; C102 5.99 3.55 16.54; H103 6.45 2.71 16.02; H104 6.37 3.58 17.57; H105 4.91 3.37 16.61; H106 5.21 4.73 14.83; H107 7.37 4.98 15.78", "the path's end": "Ga5 4.77 2.66 13.44; N7 4.61 4.54 13.65; Ga10 6.55 5.24 13.86; N12 6.42 7.13 13.64; N24 7.31 4.56 12.13; Ga25 3.67 5.22 12.07; C97 7.26 4.89 15.69; C98 6.24 5.48 16.67; H99 5.97 6.51 16.40; H100 5.32 4.88 16.70; H101 6.63 5.50 17.69; C102 7.67 3.49 16.13; H103 8.39 3.04 15.45; H104 8.12 3.53 17.13; H105 6.82 2.81 16.17; H106 4.11 4.80 14.50; H107 8.15 5.53 15.69"}, "notes_on_the_results": {"doubts": ["Another proposed path, which might be lower, came to nothing in DFT. The path has a hump, at which no saddle was found."]}, "run_times": ["relaxations with the learned potential PET-MAD and D3(BJ) (96 atoms): 31 s on 8 vCPUs (Intel Xeon).", "search for the step's paths with the learned potential PET-MAD and D3(BJ) (107 atoms): 1,064 s on 16 vCPUs (AMD EPYC).", "r²SCAN+rVV10 relaxation in VASP, with the learned potential PET-MAD choosing the steps, 7 runs (96 to 107 atoms): 519 to 2,658 s each on 32 vCPUs (AMD EPYC, Intel Xeon).", "r²SCAN+rVV10 single point in VASP, after a rough start in RPBE, 10 runs (96 to 107 atoms): 501 to 1,257 s each on 32 vCPUs (AMD EPYC, Intel Xeon).", "r²SCAN+rVV10 relaxation of a molecule in VASP, with the learned potential PET-MAD choosing the steps (11 atoms): 1,360 s on 8 vCPUs (AMD EPYC).", "r²SCAN+rVV10 single point of a molecule in VASP, after a rough start in RPBE (11 atoms): 146 s on 8 vCPUs (AMD EPYC).", "r²SCAN+rVV10 search for saddles and their ends in VASP, with the learned potential PET-MAD choosing the steps (107 atoms): 58,483 s on 32 vCPUs (Intel Xeon).", "rev-vdW-DF2 single point of a molecule in VASP, after a rough start in RPBE (11 atoms): 40 s on 8 vCPUs (AMD EPYC).", "RPBE single point of a molecule in VASP, after a rough start in RPBE (11 atoms): 34 s on 8 vCPUs (AMD EPYC).", "HSE06-D3(BJ) single point of a molecule in VASP, after a rough start in RPBE (11 atoms): 51 s on 8 vCPUs (AMD EPYC).", "rev-vdW-DF2 single point in VASP, after a rough start in RPBE, 5 runs (96 to 107 atoms): 273 to 476 s each on 32 vCPUs (AMD EPYC, Intel Xeon).", "RPBE single point in VASP, after a rough start in RPBE, 5 runs (96 to 107 atoms): 197 to 403 s each on 32 vCPUs (AMD EPYC, Intel Xeon).", "HSE06-D3(BJ) single point in VASP, after a rough start in RPBE, 5 runs (96 to 107 atoms): 3,348 to 7,870 s each on 32 vCPUs (AMD EPYC, Intel Xeon).", "r²SCAN+rVV10 force constants by finite differences in VASP, 4 runs (96 to 107 atoms): 7,113 to 24,436 s each on 32 vCPUs (AMD EPYC).", "r²SCAN+rVV10 force constants by finite differences in VASP (11 atoms): 1,532 s on 8 vCPUs (AMD EPYC).", "search for the lowest product with the learned potential PET-MAD and D3(BJ) (107 atoms): 355 s on 16 vCPUs (Intel Xeon)."]}